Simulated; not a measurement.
{"formula": "BaNi2Si", "space_group": "Pmmn", "property": "dilute substitutional solute", "of": {"solute": "Mg"}, "method": {"name": "r²SCAN supercell, relaxed in a fixed cell and corrected for its strain", "program": "dft", "known_error": "In pure non-magnetic metals, plain r²SCAN missed 22 measured heats of solution by 0.13 eV on average and up to 0.5, 32 changes of volume by 0.6 Å³ and up to 3.8, with transition metals' the worst, and 18 bindings with a vacancy by 0.07 eV and up to 0.2, and all three heats at saturation were 0.3 to 0.7 eV too high; no compound was checked."}, "notes": ["One atom of Mg took the place of one of Si or Ba or Ni in a supercell of 48 atoms that repeats every 9.7 Å, and the atoms were relaxed in the fixed cell. Each of three unlike sites was calculated."], "structure": {"origin_choice": 2, "cell": {"a": 4.028, "b": 6.523, "c": 6.021}, "sites": [["Ba", "2a", 0.25, 0.25, 0.1199], ["Ni", "4e", 0.25, 0.0653, 0.5939], ["Si", "2b", 0.25, 0.75, 0.4097]], "relaxed_in": "r²SCAN", "starting_structure": "a calculated one from the Open Quantum Materials Database"}, "values": {"replaces": "Si", "heat_of_solution_from_its_element_eV": 0.55, "chemical_potential_of_the_replaced_atom_for_that_heat_from_its_element_eV": -1.82, "heat_of_solution_at_saturation_eV": 1.01, "change_of_volume_Å3_per_solute_atom": 9.3}, "ground_state": {"method": "r²SCAN", "program": "dft", "energy_above_hull_meV_per_atom": 0, "magnetic_order": "none"}, "notes_on_the_results": {"notes": ["Its heat of solution on Si is 0.55 eV, counted from hcp Mg (space group P6_3/mmc). That is for the growth of the host that favours the solute most, with a chemical potential, counted from the element at 0 K, of −1.82 eV for Si, in equilibrium with elemental Ni and solid Ba₂Ni₃ from OQMD. The heat would be 0.72 eV on Ba and 1.03 eV on Ni, in the growth that favours each. So those differences needn't be site preferences. The Mg prefers the site of Si to that of Ba by 0.40 eV where the host is grown poorest in Si, the site of Ba to that of Si by 0.40 eV where it is poorest in Ba, and the site of Ba to that of Ni by 0.31 eV where it is poorest in Ni. At saturation the heat on Si is 1.01 eV, with chemical potentials, counted from the elements at 0 K, of −0.38 eV for Mg and −1.75 eV for Si, in equilibrium with elemental Ba and solid MgNi₂ from the Materials Project. The higher the heat at saturation, the less dissolves.", "With the Mg on Si, relaxing moves the nearest atoms: 6 Ni by 0.10 Å outwards on average. The Mg ends 0.25 Å off the site, and as nearest neighbours has 6 Ni at 2.48 to 2.52 Å. By the cell's stress and the host's bulk modulus, each atom of Mg would swell the crystal by 9.3 Å³, or 47% of a mean atom's volume. For the fixed cell's strain, 0.02 eV has been taken off its energy there. This state has no moments, and no run started with one on the solute.", "On Ba the Mg would change the volume by −8.3 Å³, ends 0.55 Å off the site, and has 6 Ni at 2.58 to 3.08 Å and 2 Si at 3.02 Å. On Ni it would change the volume by +11.1 Å³, and has 3 Ni at 2.54 Å and 3 Si at 2.58 Å.", "No site between the atoms was calculated. Each cell was relaxed again after the Mg had been pushed 0.3 Å off its place, so that no symmetry could hold it. That gained no more than 0.02 eV. A lower form may still have been missed. Zero-point motion and the entropy of vibrations are left out."]}, "run_times": {"this_property": ["Choice of a supercell: 3 s on 16 vCPUs (AMD EPYC).", "r²SCAN single point, 9 runs: from 15 s (8 atoms, 960 k-points) to 7.6 min (48 atoms, 160 k-points, spin-polarised) on 16 vCPUs (AMD EPYC), summing to 16 min.", "r²SCAN relaxation in a fixed cell, 10 runs (48 atoms, 18 k-points): from 34 s (4 steps) to 2.0 min (spin-polarised, 5 steps) on 16 vCPUs (AMD EPYC), summing to 10 min.", "Together these used 7.0 vCPU-hours.", "Its runs, timed or not, include those on the perfect crystal, but not any shared ones behind its elements' energies and its competing phases."]}}